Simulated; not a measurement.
{"formula": "TeSe2", "space_group": "Cmmm", "property": "plasma frequency and Fermi velocity", "method": {"name": "r²SCAN+rVV10", "program": "The DFT code and BoltzTraP2 26.3.1", "known_error": "In our tests on 28 metals, its plasma frequencies missed the measured ones by 13% in the median and were mostly too high, most of all in the magnets Fe and FeSn, at 1.7 and 2.6 times the measured."}, "caution": "Some of these results are doubtful; see the notes after them.", "structure": {"cell": {"a": 5.168, "b": 9.085, "c": 3.942}, "sites": [["Te", "2a", 0, 0, 0], ["Se", "4j", 0, 0.2196, 0.5]], "relaxed_in": "r²SCAN+rVV10", "starting_structure": "a calculated one from the Open Quantum Materials Database"}, "values": {"plasma_frequency_eV": null, "rms_fermi_velocity_1e5_m_per_s": null, "resistivity_times_mean_free_path_1e-16_ohm_m2": null}, "ground_state": {"method": "r²SCAN+rVV10", "program": "dft", "energy_above_hull_meV_per_atom": 97, "magnetic_order": "none"}, "notes_on_the_results": {"notes": ["The sums over the Fermi surface are at 300 K, without spin–orbit coupling. The plasma frequency is Drude's, unscreened. All electrons are taken to have one mean free path λ, which isn't calculated. Correlations that make electrons heavier are left out. The figures below failed a check, so they are only a guide, and aren't given as values.", "The plasma frequency is 4.69 eV along a, 0.75 along c and 0.67 along b, with a root mean square of 2.77. The root-mean-square velocity is 7.42 × 10⁵ m/s. On their own k-mesh, these sums have 0.16 states per eV and atom at the Fermi level.", "The resistivity times λ is 20.3 × 10⁻¹⁶ Ω m² along a, 414 along c and 483 along b, with a harmonic mean of 55.7.", "These figures aren't settled: between the two densest k-meshes that were used, the lowest, the middle and the highest plasma frequency differ by 0.03, 0.04 and 0.48 eV, and their root mean square by 9%.", "These figures fail our check of the slopes at some points, where the interpolated ones are about 13% too shallow.", "The remaining notes are on the crystal's structure and ground state.", "The crystal lies 97 meV per atom above another structure of this formula, one from the Materials Project in space group C2, whose strongest bonds, judged by their lengths, form chains."]}, "run_times": {"this_property": ["r²SCAN+rVV10 single point with band energies, 7 runs (3 atoms, 504 k-points): from 11 s (bands at 150 k-points) to 16 s (bands at 320 k-points) on 4 vCPUs (AMD EPYC), summing to 91 s.", "r²SCAN+rVV10 single point with band energies, 8 runs (3 atoms, 504 k-points): from 10 s (bands at 930 k-points) to 20 s (bands at 3,600 k-points) on 16 vCPUs (AMD EPYC), summing to 2.0 min.", "BoltzTraP2, band interpolation and Boltzmann transport, 4 runs (3 atoms, 3 bands): from 7 s (150 irreducible k-points) to 51 s (2,496 irreducible k-points) on 4 vCPUs (AMD EPYC), summing to 75 s.", "BoltzTraP2, band interpolation and Boltzmann transport, 2 runs (3 atoms, 3 bands): 2.3 min (6,732 irreducible k-points) and 13 min (14,398 irreducible k-points) on 32 vCPUs.", "Together these used 8.8 vCPU-hours."]}}